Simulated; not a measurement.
{"formula": "TlAuCl3", "space_group": "C2/m", "property": "electric field gradients and quadrupole couplings", "method": {"name": "r²SCAN+rVV10", "program": "dft", "known_error": "These runs use's own PAW data, which differ from the ground state's."}, "notes": ["The gradients are for atoms at rest. Vzz is the tensor's principal value of largest size. A coupling is the size of eQVzz/h, for the isotope's tabulated quadrupole moment Q (Stone, IAEA, INDC(NDS)-0833, 2021). A site's number counts its element's sites in the structure's order.", "Spin–orbit coupling is left out, which can move the gradients at and beside Tl and Au. In our tests it moved some heavy elements' by next to nothing, and Bi's in Bi₂Se₃ by over half.", "We haven't compared a gradient at Tl with measurement, so the known error doesn't cover it."], "caution": "The crystal's structure or ground state is in some doubt; see the notes after the results.", "structure": {"cell": {"a": 11.693, "b": 6.636, "c": 7.014, "beta": 92.12}, "sites": [["Tl", "4i", 0.3484, 0, 0.2749], ["Au", "2a", 0, 0, 0], ["Au", "2c", 0, 0, 0.5], ["Cl", "4i", 0.1831, 0, 0.6248], ["Cl", "8j", 0.1196, 0.2455, 0.1259]], "relaxed_in": "r²SCAN+rVV10", "starting_structure": "a calculated one from the Alexandria database"}, "values": {"sites": {"Tl": {"Vzz_1e21_V_per_m2": -3.71, "asymmetry": 0.65}, "Au1": {"Vzz_1e21_V_per_m2": -0.56, "asymmetry": 0.64, "Vzz_axis": "at 74° to its shortest bond (to Cl)", "isotope": "197Au", "quadrupole_coupling_size_MHz": 7.45, "highest_NQR_line_MHz": 3.97}, "Au2": {"Vzz_1e21_V_per_m2": -40.0, "asymmetry": 0.27, "Vzz_axis": "towards a neighbouring Cl", "isotope": "197Au", "quadrupole_coupling_size_MHz": 529, "highest_NQR_line_MHz": 268}, "Cl1": {"Vzz_1e21_V_per_m2": 16.1, "asymmetry": 0.06, "isotope": "35Cl", "quadrupole_coupling_size_MHz": 31.8, "highest_NQR_line_MHz": 15.9}, "Cl2": {"Vzz_1e21_V_per_m2": 26.7, "asymmetry": 0.05, "isotope": "35Cl", "quadrupole_coupling_size_MHz": 52.8, "highest_NQR_line_MHz": 26.4}}}, "ground_state": {"method": "r²SCAN+rVV10", "program": "dft", "energy_above_hull_meV_per_atom": 25, "magnetic_order": "none"}, "notes_on_the_results": {"notes": ["By Löwdin's projections in the DFT code, Au1's d orbitals hold 9.25 electrons, and dxy + dx²−y² − (dxz + dyz)/2 − dz² is −0.46, with z along the axis of Vzz; Au2's d orbitals hold 9.70 electrons, and dxy + dx²−y² − (dxz + dyz)/2 − dz² is +0.26, with z along the axis of Vzz. These counts move charge from anions to cations, so they compare only between sites with like neighbours, and to about 0.03 electron. A positive imbalance makes Vzz more positive, but uneven p orbitals, which aren't counted, often outweigh it.", "The gradient at Au1 and Au2 is less sure than the known error says. Those of linear gold(I) were 11 to 38% too small, and those of square-planar gold(III) up to 1.9 mm/s off, most of all where the measured one is near zero.", "The remaining notes are on the crystal's structure and ground state.", "The crystal's relaxation began in space group P-1 with 10 atoms in the primitive cell, and ended within 0.03 Å of the higher symmetry of space group C2/m.", "Another structure of this formula, one built by analogy with a form of KAuCl₃, in space group P2_1/c, lies 18 meV per atom below the crystal.", "In our tests on compounds of Rh, Ir, Pd, Pt or Au with oxygen or a halogen, so narrow a gap in r²SCAN+rVV10 was typically 45 to 65% narrower than HSE06's, which may itself be too wide."]}, "run_times": {"this_property": ["r²SCAN+rVV10 single point with electric field gradients (10 atoms, 168 k-points): 55 s on 4 vCPUs (Intel Xeon).", "r²SCAN+rVV10 single point (10 atoms, 168 k-points): 17 s on 16 vCPUs (Intel Xeon).", "Together these used 8.2 vCPU-minutes."]}}